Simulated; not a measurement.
{"formula": "Hf3IrAl3Si2", "space_group": "P-62m", "property": "plasma frequency and Fermi velocity", "method": {"name": "r²SCAN", "program": "The DFT code and BoltzTraP2 26.3.1", "known_error": "In our tests on 28 metals, its plasma frequencies missed the measured ones by 13% in the median and were mostly too high, most of all in the magnets Fe and FeSn, at 1.7 and 2.6 times the measured."}, "notes": ["BoltzTraP2 interpolated the bands from 288 irreducible k-points. The sums over the Fermi surface are at 300 K, without spin–orbit coupling. The plasma frequency is Drude's, unscreened. All electrons are taken to have one mean free path λ, which isn't calculated. Correlations that make electrons heavier are left out."], "values": {"plasma_frequency_eV": 3.09, "rms_fermi_velocity_1e5_m_per_s": 3.22, "resistivity_times_mean_free_path_1e-16_ohm_m2": 19.9, "lowest_plasma_frequency_eV": 2.23, "highest_plasma_frequency_eV": 3.44, "resistivity_times_mean_free_path_along_best_axis_1e-16_ohm_m2": 16.9, "resistivity_times_mean_free_path_along_worst_axis_1e-16_ohm_m2": 31.2}, "structure": {"cell": {"a": 6.565, "c": 3.971}, "sites": [["Hf", "3f", 0.4245, 0, 0], ["Ir", "1a", 0, 0, 0], ["Al", "3g", 0.759, 0, 0.5], ["Si", "2d", "1/3", "2/3", 0.5]], "relaxed_in": "r²SCAN", "starting_structure": "a calculated one from the Alexandria database"}, "ground_state": {"method": "r²SCAN", "program": "dft", "energy_above_hull_meV_per_atom": 79, "magnetic_order": "none"}, "notes_on_the_results": {"notes": ["The plasma frequency is 3.44 eV in the ab plane and 2.23 along c, with a root mean square of 3.09. On their own k-mesh, these sums have 0.58 states per eV and atom at the Fermi level.", "The resistivity times λ is 16.9 × 10⁻¹⁶ Ω m² in the ab plane and 31.2 along c, with a harmonic mean of 19.9."]}, "run_times": {"this_property": ["r²SCAN single point with band energies, 2 runs (9 atoms, 360 k-points): 20 s (bands at 56 k-points) and 28 s (bands at 126 k-points) on 4 vCPUs (AMD EPYC).", "r²SCAN single point with band energies, 3 runs (9 atoms, 360 k-points): from 12 s (bands at 288 k-points) to 19 s (bands at 320 k-points) on 16 vCPUs (AMD EPYC), summing to 47 s.", "BoltzTraP2, band interpolation and Boltzmann transport, 3 runs (9 atoms): from 5 s (5 bands, 288 irreducible k-points) to 7 s (5 bands, 126 irreducible k-points) on 4 vCPUs (AMD EPYC), summing to 18 s.", "Together these used 17 vCPU-minutes."]}}